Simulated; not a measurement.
{"formula": "Tl2CuMnBr5", "space_group": "Cmc2_1", "property": "band gap", "method": {"name": "HSE06, without phonons or spin–orbit coupling, but for the values that name the coupling", "program": "dft", "known_error": "In our tests on 44 magnetic insulators of 3d metals, HSE06 missed the measured gap, mostly an edge of absorption, by 0.7 eV on average, and was usually too wide."}, "notes": ["HSE06's band edges were sought on its k-mesh, at points where the ground state's bands lie at or near their edges, and where its own levels pointed to a narrower gap. So a place that symmetry doesn't fix is usually taken from those bands, and is only rough.", "Excitations within a partly filled d shell can absorb light far below this gap.", "That is with the moments along c, and is only an estimate, since a magnet's band edges may be other states in the two methods.", "Coordinates of k are in the reciprocal axes of the conventional cell.", "The remaining notes are on the crystal's structure and ground state.", "r²SCAN binds monovalent Cu in halides too weakly against divalent Cu and the metal, by 0.3 to 0.5 eV for each Cu atom in our tests against measurement. So it makes the real CuCl, CuBr and CuI unstable, and halides with less Cu too stable.", "r²SCAN+U+rVV10 can choose the wrong magnetic order, or give one to a crystal that really has none."], "caution": "The crystal's structure or ground state is in some doubt; see the notes after the results.", "structure": {"cell": {"a": 4.069, "b": 18.501, "c": 13.565}, "sites": [["Tl", "4a", 0, 0.122, 0], ["Tl", "4a", 0, 0.1253, 0.3651], ["Cu", "4a", 0, 0.4461, 0.2743], ["Mn", "4a", 0, 0.1968, 0.6735], ["Br", "4a", 0, 0.0497, 0.675], ["Br", "4a", 0, 0.3021, 0.0415], ["Br", "4a", 0, 0.3067, 0.3128], ["Br", "4a", 0, 0.3403, 0.6807], ["Br", "4a", 0, 0.5022, 0.4311]], "relaxed_in": "r²SCAN+U+rVV10 (U = 1.7 eV on Mn)", "starting_structure": "a calculated one from the Alexandria database"}, "values": {"band_gap_eV": 2.9, "gap_type": "indirect", "valence_top_at": "Γ", "conduction_bottom_at": "near k = (0.49, 0.03, 0)", "least_direct_gap_eV": 3.36, "least_direct_gap_at": "zone-boundary point k = (0, 1, 0)", "band_gap_with_spin_orbit_eV": 2.6, "sizes_of_the_largest_moments_within_atomic_spheres_μB": {"Mn": 4.56}}, "ground_state": {"method": "r²SCAN+U+rVV10", "program": "dft", "energy_above_hull_meV_per_atom": 24, "band_gap_eV": 1.79, "band_gap_with_spin_orbit_eV": 1.49, "magnetic_order": "antiferromagnetic"}, "notes_on_the_results": {"notes": ["The gap with spin–orbit coupling is HSE06's, less the 0.30 eV that the coupling takes from the gap in r²SCAN+U+rVV10 on this structure.", "The remaining notes are on the crystal's structure and ground state.", "The crystal's relaxation moved far from the starting structure."]}, "run_times": {"this_property": ["HSE06 single point with band energies (18 atoms, 20 k-points, bands at 5 k-points, spin-polarised): 1.9 min on 16 vCPUs (Intel Xeon)."]}}